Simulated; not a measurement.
{"formula": "HgTe", "space_group": "F-43m", "property": "core-level shift in X-ray photoemission", "of": {"line": "Hg 4f", "reference": "mercury, in space group 166"}, "method": {"name": "r²SCAN without spin–orbit coupling, with a core electron taken out of one atom in a supercell of 32 atoms, and the valence electrons relaxed (ΔSCF). Our own script subtracts the reference crystal's result", "program": "VASP 6.6.1", "known_error": "In our tests on 43 lines of metals it missed the measured shifts by 0.3 eV on average, and Pd's and Pt's in intermetallics were about 0.6 too high."}, "notes": ["A positive shift is a higher binding energy than the reference's. The initial-state part is from the level's depth in the ground state, and the screening part is positive where the hole is screened less well than in the reference. Satellites, vibrations and surfaces are left out.", "The level's depth is from the crystal's own cell, and the screening part from two runs of the supercell with the same settings, with the hole and without. There the hole's atom is a species of its own, and the others may have softer PAW files.", "The reference was calculated at its measured structure."], "caution": "Some of these results are doubtful; see the notes after them.", "structure": {"cell": {"a": 6.526}, "sites": [["Hg", "4a", 0, 0, 0], ["Te", "4c", 0.25, 0.25, 0.25]], "relaxed_in": "r²SCAN+rVV10", "starting_structure": "a measured one from the Crystallography Open Database"}, "values": {"binding_energy_from_the_fermi_level_eV": 99.85, "binding_energy_shift_eV": -0.05, "initial_state_part_eV": -0.26, "screening_part_eV": 0.22, "counted_from": "the Fermi level", "reference_counted_from": "the Fermi level"}, "ground_state": {"method": "r²SCAN+rVV10", "program": "our DFT code", "energy_above_hull_meV_per_atom": 0, "magnetic_order": "none"}, "notes_on_the_results": {"notes": ["The crystal has too few states at the Fermi level to take the hole's electron, so the supercell is left charged, with no correction for that. The energies may be too low by 0.1 to 0.3 eV.", "The remaining notes are on the crystal's structure and ground state.", "The ground state's bands, in r²SCAN+rVV10, touch or overlap only slightly, and that functional can close a real gap."]}, "run_times": {"this_property": ["VASP, r²SCAN ground state with its core levels, 2 runs: 26 s (2 atoms, 15×15×15 k-mesh) and 39 s (1 atom, 22×22×22 k-mesh) on 16 vCPUs (AMD EPYC).", "VASP, r²SCAN ΔSCF core-level binding energy from a ground state and a core-hole run, 3 runs: from 3.5 min (32 atoms, 3×3×3 k-mesh) to 4.9 min (27 atoms, 50 k-points) on 16 vCPUs, summing to 12 min.", "Together these used 3.5 vCPU-hours.", "Its runs, timed or not, include those on its reference."]}}